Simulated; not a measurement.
{"formula": "Rb2KTlBr4", "space_group": "P2/m", "property": "relaxed structure and formation energy", "method": {"name": "r²SCAN+rVV10", "program": "our DFT code"}, "notes": ["A learned potential took the relaxation's first steps, and DFT finished it. No distortion of lower symmetry was looked for, except any that an order of spins or orbitals brings, so the crystal may be unstable against one.", "The values with spin–orbit coupling rest on a further run, with no atom moved. All the others leave it out. In our tests on six compounds, our DFT code and VASP differed by 0.01 eV per atom on average in the coupling's effect on the formation energy.", "The hull is built from a list of measured and predicted phases of these elements, in the same method. Most of those were relaxed by a learned potential and then loosely by DFT, which in a few left the potential's cell as it was.", "Without spin–orbit coupling, which lowers free atoms of Tl, Pb, Bi and Po, the cohesive energy is too high.", "A label such as Rb1 counts that element's sites, in the structure's order.", "The formation energy is relative to bcc Rb, bcc K, hcp Tl and solid Br₂.", "Our list of phases has no other structure of this formula, so none was compared.", "Without spin–orbit coupling, the gap in r²SCAN+rVV10 of a halide of Tl or Pb is typically about 10% too narrow.", "With spin–orbit coupling a gap in r²SCAN+rVV10 is usually too narrow, so it needn't be nearer the real one than the gap without."], "structure": {"cell": {"a": 8.201, "b": 4.742, "c": 8.236, "beta": 109.42}, "sites": [["Rb", "1a", 0, 0, 0], ["Rb", "1f", 0, 0.5, 0.5], ["K", "1e", 0.5, 0.5, 0], ["Tl", "1g", 0.5, 0, 0.5], ["Br", "2m", 0.2613, 0, 0.7563], ["Br", "2n", 0.2591, 0.5, 0.25]], "relaxed_in": "r²SCAN+rVV10", "before_relaxation": {"source": "a calculated one from the Alexandria database", "space_group": "P2/m", "cell": {"a": 8.399, "b": 4.856, "c": 8.409, "beta": 109.46}, "sites": [["Rb", "1a", 0, 0, 0], ["Rb", "1f", 0, 0.5, 0.5], ["K", "1e", 0.5, 0.5, 0], ["Tl", "1g", 0.5, 0, 0.5], ["Br", "2m", 0.2602, 0, 0.7553], ["Br", "2n", 0.2591, 0.5, 0.2506]]}}, "values": {"formation_energy_eV_per_atom": -1.713, "energy_above_hull_meV_per_atom": 13, "cohesive_energy_eV_per_atom": 3.07, "band_gap_eV": 4.09, "gap_is_direct": false, "least_direct_gap_eV": 4.13, "density_g_per_cm3": 4.04, "volume_Å3_per_atom": 37.76, "magnetic_order": "none", "formation_energy_with_spin_orbit_eV_per_atom": -1.69, "band_gap_with_spin_orbit_eV": 3.83, "least_direct_gap_with_spin_orbit_eV": 3.87, "dimensions_of_bonding": 3, "is_polar": false, "nearest_neighbours_Å": {"K–Br": 3.29, "Tl–Br": 3.32, "Rb–Br": 3.39}, "neighbours": {"Rb1": "6 Br at 3.39 Å [RbBr₆ octahedron]", "Rb2": "6 Br at 3.42 Å [RbBr₆ octahedron]", "K": "6 Br (2 at 3.29 and 4 at 3.30 Å) [KBr₆ octahedron]", "Tl": "6 Br (2 at 3.32 and 4 at 3.33 Å) [TlBr₆ octahedron]", "Br1": "2 K at 3.30 Å, 1 Tl at 3.32 Å and 3 Rb (1 at 3.39 and 2 at 3.42 Å)", "Br2": "1 K at 3.29 Å, 2 Tl at 3.33 Å and 3 Rb (2 at 3.39 and 1 at 3.42 Å)"}, "lowest_mixture_of_other_formulas": [{"formula": "RbBr", "space_group": "Pm-3m", "share_of_atoms": 0.5, "formation_energy_eV_per_atom": -1.985, "structure_is_from": "the Materials Project"}, {"formula": "KBr", "space_group": "Fm-3m", "share_of_atoms": 0.25, "formation_energy_eV_per_atom": -1.979, "structure_is_from": "the Materials Project"}, {"formula": "TlBr", "space_group": "Pm-3m", "share_of_atoms": 0.25, "formation_energy_eV_per_atom": -0.954, "structure_is_from": "the Materials Project"}], "energy_above_that_mixture_meV_per_atom": 13}, "notes_on_the_results": {"notes": ["Through its 6 Br, Tl shares edges with 2 Tl. That count leaves out Rb and K.", "The RbBr in the mixture lies 3 meV per atom below its usual form, which is in space group Fm-3m (COD 9009737).", "No moments survive from a start with parallel spins.", "The band gap is indirect, from the zone-boundary point k = (0, 0, 0.5) to the zone-boundary point k = (0.5, 0, 0). The least direct gap lies at the zone-boundary point k = (0.5, 0, 0). Here k is in the reciprocal axes of the conventional cell."], "on_the_method": {"known_error": "On compounds with a large volume per atom in our tests, it missed measured formation enthalpies by 0.06 eV per atom and volumes by 1.7% on average. Its competing phases and elements may have used any of our builds. Put on one zero, their energies agreed within 0.13 meV per atom in nine of ten, but about one magnetic run in fifty ended in another state."}}, "run_times": {"relaxation_and_ground_state": ["The learned potential PET-MAD, first guess at the structure, which DFT may not use (8 atoms): 14 s on 4 vCPUs (AMD EPYC).", "Our DFT code, r²SCAN+rVV10 single point, 2 runs (8 atoms): 8 s (24 k-points) and 14 s (32 k-points, spin-polarised) on 4 vCPUs (Intel Xeon).", "Our DFT code, r²SCAN+rVV10 relaxation (8 atoms, 32 k-points, 5 steps): 17 s on 4 vCPUs (Intel Xeon).", "Our DFT code, r²SCAN+rVV10 relaxation (8 atoms, 120 k-points, 2 steps): 17 s on 16 vCPUs (Intel Xeon).", "Our DFT code, r²SCAN+rVV10 single point with band energies, 2 runs (8 atoms, 32 k-points): 4 s (bands at 90 k-points) and 9 s (bands at 65 k-points) on 16 vCPUs (Intel Xeon).", "Our DFT code, r²SCAN+rVV10 single point with band energies (8 atoms, 32 k-points, bands at 10 k-points): 8 s on 4 vCPUs (Intel Xeon).", "Our DFT code, r²SCAN+rVV10+SOC single point with band energies, 2 runs (8 atoms, 24 k-points): 13 s (bands at 11 k-points) and 16 s (with a search for the band edges over many further k-points) on 16 vCPUs (Intel Xeon).", "Together these used 20 vCPU-minutes."]}}